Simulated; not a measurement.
{"formula": "Al4Sb3As", "space_group": "P-43m", "property": "dielectric response", "method": {"name": "r²SCAN perturbation theory for the field, and r²SCAN+rVV10 finite displacements for the vibrations, at 0 K", "program": "dft", "known_error": "In our tests against measurements, in r²SCAN, electronic permittivities of main-group and closed-shell compounds were typically 4% too high (65 crystals), and static ones under 20 were 4% off (85, mostly measured at room temperature)."}, "notes": ["In our tests on crystals that have gaps under 1.5 eV and no Pb or Bi, the electronic permittivity was up to 40% off.", "The indices and the reflectance, at normal incidence, hold well below the gap and above the vibrations, and the polarisability is by Clausius and Mossotti's relation.", "Tensors have x along a and y in the plane of a and b, and a Born tensor is that of the atom at its site's listed position, with a row for each direction of the field.", "The listed frequencies are harmonic, at Γ and transverse, with each degenerate set given once. Stability away from Γ wasn't calculated.", "The static permittivity is for a cell that keeps its shape, so it leaves out any part from a piezoelectric strain.", "The values leave out spin–orbit coupling.", "The remaining notes are on the crystal's structure and ground state.", "Without spin–orbit coupling, a narrow gap in r²SCAN+rVV10 of a compound of Sb, Te, Hg or Tl can be too wide as well as too narrow.", "With spin–orbit coupling a gap in r²SCAN+rVV10 is usually too narrow, so it needn't be nearer the real one than the gap without."], "caution": "Some of these results are doubtful; see the notes after them.", "values": {"static_permittivity": 11.3, "electronic_permittivity": 9.79, "ionic_permittivity": 1.51, "refractive_index": 3.13, "principal_refractive_indices": [3.13, 3.13, 3.13], "birefringence": 0.0, "reflectance_below_the_gap": 0.266, "electronic_polarisability_Å3_per_formula_unit": 39.1, "static_permittivity_tensor": [[11.3, 0, 0], [0, 11.3, 0], [0, 0, 11.3]], "electronic_permittivity_tensor": [[9.79, 0, 0], [0, 9.79, 0], [0, 0, 9.79]], "born_charges_e": [{"site": "Al", "mean": 1.94, "tensor": [[1.94, 0.07, 0.07], [0.07, 1.94, 0.07], [0.07, 0.07, 1.94]]}, {"site": "Sb", "mean": -1.83, "tensor": [[-1.53, 0, 0], [0, -1.98, 0], [0, 0, -1.98]]}, {"site": "As", "mean": -2.27}], "infrared_active_frequencies_cm-1": [79, 172, 298, 326], "permittivity_that_each_adds": [0.0, 0.0, 0.01, 1.5], "other_optical_frequencies_cm-1": [73, 301, 348, 359], "highest_polar_longitudinal_frequency_cm-1": 350}, "structure": {"cell": {"a": 6.035}, "sites": [["Al", "4e", 0.2402, 0.2402, 0.2402], ["Sb", "3c", 0, 0.5, 0.5], ["As", "1a", 0, 0, 0]], "relaxed_in": "r²SCAN+rVV10", "starting_structure": "an ordered model of a disordered alloy, made by putting other elements into a structure from the Materials Project or the Crystallography Open Database and relaxing it with the learned potential PET-OMat"}, "ground_state": {"method": "r²SCAN+rVV10", "program": "dft", "energy_above_hull_meV_per_atom": 25, "magnetic_order": "none"}, "notes_on_the_results": {"notes": ["The least direct gap is only 1.27 eV in r²SCAN, whose gaps are usually too narrow, so the electronic permittivity and the figures that follow from it may be too large. In our tests r²SCAN's ε∞ was 7% above measurement in GaAs, but 29% in Cu₂O, whose band edge has d states.", "Of the 1.51 that the ions add to the mean permittivity, 1.50 comes from the vibration at 326 cm⁻¹ (kinetic energy 79% Al and 13% Sb). The polar vibrations' mean frequency, weighted by what each adds and taken over inverse squares, is 326 cm⁻¹. That leaves out those under 326 cm⁻¹, which together add only 0.01.", "The lowest optical vibration's kinetic energy is 82% Sb and 18% Al, and the highest one's 100% Al."]}, "run_times": {"this_property": ["r²SCAN+rVV10 finite-difference Γ-point phonons with their ground state (8 atoms, 5×5×5 k-mesh): 23 s on 16 vCPUs (AMD EPYC).", "r²SCAN DFPT permittivity and Born charges with their ground state (8 atoms, 5×5×5 k-mesh, 5×5×5 k-mesh for the density and further k-points of its own for the field's response): 13 s on 16 vCPUs (AMD EPYC).", "Together these used 9.6 vCPU-minutes."]}}